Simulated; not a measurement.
{"formula": "Mn", "space_group": "P4_132", "property": "orbital make-up of the electronic states", "method": {"name": "r²SCAN, with Löwdin's projections of the states", "program": "our DFT code", "known_error": "In our tests on 61 crystals, our DFT code and VASP agreed within 0.05 eV on a centre and 1 point on a share nine times in ten, but another choice of orbitals often changes a share by 10 to 60% of itself, and typically moves a centre by 0.1 eV, or by 0.3 for an early metal's d and 0.7 for a metal's p."}, "notes": ["Our DFT code projects the states on free atoms' orbitals, made orthogonal by Löwdin's method, and our own script averages over energy, so counts and shares are approximate.", "A shell's centre is the mean energy of the middle 80% of its filled states, over all its element's atoms, and its marks are the means around their 10% and 90% points. Its count includes its share of the bonds, so a formally empty shell has one too.", "Energies are from the Fermi level, and states are counted down to −12 eV. A shell may have gaps between its marks, so its centre is a mean and needn't be a level. Weight in a distant band can pull a mark far out, and the centre too.", "Densities of states are of both spins, and are converged to about 5%, except beside narrow peaks and in dips. Those at the Fermi level are averaged over about 0.1 eV, so beside a steep edge they take in its tail.", "The rest of the states lies in shells that aren't named, such as most elements' outer s, or in no orbital, as between the atoms. Most metals' empty p shells aren't projected on, so their neighbours' counts and shares take in part of that weight.", "The remaining notes are on the crystal's structure and ground state.", "A real form can lie above another if it is made at high pressure or temperature. DFT can also misrank two forms, as r²SCAN puts rutile above anatase, and hcp Co above bcc.", "r²SCAN can give a metal moments that are too large, or that the real one lacks, and can choose the wrong order.", "r²SCAN's large moments on Mn made several metals' volumes over 5% too large in our tests."], "caution": "The crystal's structure or ground state is in some doubt; see the notes after the results.", "values": {"filled_shells": {"Mn 3d": {"electrons_per_atom": 5.6, "centre_eV": -3.13, "lower_mark_eV": -4.5, "upper_mark_eV": -1.2}}, "states_at_the_fermi_level_per_eV_per_atom": 0.32, "mean_states_per_eV_per_atom_in_ranges_from_the_fermi_level": {"−1.5 to 0 eV": 0.68, "−0.3 to 0 eV": 0.55, "0 to 0.3 eV": 0.76, "0 to 1.5 eV": 1.1}, "shares_at_the_fermi_level_percent": {"Mn 3d": 81, "the rest": 19}, "states_at_the_fermi_level_per_eV_per_atom_of_its_element": {"Mn 3d": 0.26}}, "structure": {"cell": {"a": 6.586}, "sites": [["Mn", "8c", 0.0594, 0.0594, 0.0594], ["Mn", "12d", 0.125, 0.1975, 0.4475]], "relaxed_in": "r²SCAN", "starting_structure": "a measured one from the Crystallography Open Database"}, "ground_state": {"method": "r²SCAN", "program": "our DFT code", "energy_above_hull_meV_per_atom": 21, "magnetic_order": "antiferromagnetic"}, "notes_on_the_results": {"notes": ["Within 1.5 eV of the Fermi level the density of states, per eV and atom and averaged over about 0.1 eV, is highest (1.66) at the upper end of that range. Within 1.5 eV of the Fermi level it is lowest (0.32) at the Fermi level.", "The remaining notes are on the crystal's structure and ground state.", "Its volume ends 13% larger than in the measured structure from which it began, which is beyond the usual error.", "The crystal lies 21 meV per atom above another structure of this formula, in space group Im-3m.", "A non-collinear magnetic order, of which none was calculated, is likely to be lower.", "In its magnetic order, a distortion strains the crystal by up to 0.9% and shifts atoms by up to 0.04 Å, which is averaged out in the structure that is given."]}, "run_times": {"this_property": ["Our DFT code, r²SCAN single point with density of states (20 atoms, 6×6×6 k-mesh, 10×10×10 k-mesh for the density of states, spin-polarised): 5.2 min on 16 vCPUs (AMD EPYC)."]}}